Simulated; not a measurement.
{"material": "amorphous SiO₂/largely crystalline HfO₂ with an oxide layer of 50% Lu and 50% Mg", "family": "dipole layers between amorphous silica and largely crystalline hafnia", "design": {"dopant": "Mg", "codopant": "Lu", "share": 50}, "added_cations_1e14_per_cm2": {"Lu": 3.63, "Mg": 3.63}, "method": "Learned potentials made this structure. NEP89 quenched the two films, and PET-MAD relaxed them, and then, with every mass set to 25 u, melted the middle of the stack at 5000 K, held it at 3200 K for 4.5 ps, cooled it to 1400 K in 9 ps and then to 100 K, and relaxed it. r²SCAN at 500 eV (PAW, Γ point, dipole correction) then relaxed it for up to 12 steps, towards 0.12 eV/Å. Atoms tagged 0 stayed where the potentials put them, and those tagged 2 moved as one body. The undoped stacks' and crystalline oxides' values were calculated beforehand in the DFT code, with the same PAW files. A threshold shift is the vacuum step of a blank, which is the same stack with a layer of HfO₂, less this stack's.", "check_against_measurements": "This method missed its check: for six elements, differences between mean shifts were 0.32 V off, where 0.25 was allowed and predicting no change gives 0.44. That supports a large change's direction, and not its size. The other quantities are unchecked. No measured shift was compared for Lu.", "limits": "There is no silicon channel, gate metal or fixed charge, and the layer was put at the interface by hand. The potentials have no explicit long-range electrostatics. PET-MAD's energies favour large dipoles more than r²SCAN's do, so it probably exaggerates differences between layers. The slab's free faces can set its gap. The melt's height is fixed by an assumed volume for each oxide, which the added thickness mostly repeats.", "note": "This is one small glass. Its step scatters from glass to glass by 0.6 to 1.2 V, depending on the layer, so only the mean of many is a prediction. A state's shares are as the DFT code divides it among the atoms, and another division would give other shares.", "zero_of_the_shifts": "The blank only adds HfO₂ to HfO₂, which should shift nothing, yet its vacuum step lies 0.26 ± 0.05 V from that of the stack with no layer, for an unknown cause. So the zero of these shifts is unsure by about that much, and those from the blank were mostly more negative than the measured ones.", "threshold_shift_of_all_cells_V": {"mean": -0.289, "standard_error": 0.077, "cells": 128, "mean_from_the_stack_with_no_layer": -0.025}, "r2SCAN": {"vacuum_step_hafnia_less_silica_eV": -1.044, "slab_gap_eV": 4.083, "highest_filled_state_shares": {"O": 0.93, "Si": 0.0, "Hf": 0.03, "Mg": 0.0, "Lu": 0.04}, "lowest_empty_state_shares": {"O": 0.44, "Si": 0.01, "Hf": 0.54, "Mg": 0.01, "Lu": 0.01}, "threshold_shift_V": -0.651, "largest_force_left_eV_per_angstrom": 0.069, "dopants": {"Lu": {"effective_coordination_number": 5.07, "oxygen_bond_angstrom": 2.225, "share_of_its_oxygens_on_Si": 0.39, "share_of_its_oxygens_on_Hf": 0.72}, "Mg": {"effective_coordination_number": 4.39, "oxygen_bond_angstrom": 2.039, "share_of_its_oxygens_on_Si": 0.26, "share_of_its_oxygens_on_Hf": 0.74}}, "Si_O_Si_bridges": 43, "oxygens_on_one_Si": 11, "O_O_bonds": 0}, "structure_from_the_learned_potentials": {"cell_angstrom": [10.5, 10.5, 29.0], "elements": "O O O O O Si Si O O O O O O O Si O O Si O O O Si Si Si Si O O Si O O O Si O Si O O O O O O O Si O O O Si O Si O O Si Si O O Si O Si O O Si Si O O O Si O Si O O Si O Si O O O O Hf Hf O Hf Hf O O O O O O O O Hf O O Hf Hf O Hf O Hf Hf O O O Hf O Hf Hf O Hf O Hf O O O O Hf O Hf Hf O Hf O Hf O Hf O O O O O O O O O O O O O O O Hf Hf Hf O O O Mg O Mg Lu Lu O Mg O O O Mg O Lu O O O Lu", "tags": "000100001100000111100001011101001111100100100110101111101101001110011110211212212211111222212122211111211222112122121222111211122212112221212112111111111111111111", "positions_angstrom": [[8.595, 2.858, 5.431], [7.49, 2.323, 7.741], [4.572, 2.184, 8.025], [4.913, 3.994, 12.281], [8.938, 7.068, 8.682], [7.246, 3.088, 6.332], [4.482, 1.883, 6.436], [7.182, 4.684, 6.614], [7.584, 3.386, 11.99], [4.495, 0.203, 9.865], [0.291, 10.341, 8.095], [3.583, 8.041, 5.979], [9.866, 8.601, 6.389], [5.073, 6.066, 6.543], [10.054, 2.414, 6.033], [10.075, 4.274, 11.836], [3.614, 4.94, 10.025], [4.302, 1.808, 9.599], [2.086, 0.536, 18.637], [5.875, 2.416, 5.752], [7.478, 7.368, 6.581], [3.532, 6.531, 6.583], [8.811, 2.454, 8.663], [4.096, 8.034, 12.098], [6.568, 6.095, 7.118], [8.751, 3.732, 9.607], [2.02, 10.162, 10.479], [0.954, 9.796, 18.551], [2.935, 6.519, 8.104], [2.777, 2.088, 10.265], [10.207, 0.818, 5.695], [3.209, 9.513, 6.566], [2.299, 4.666, 12.216], [9.796, 10.159, 11.874], [10.46, 9.483, 13.114], [2.673, 1.084, 12.683], [8.947, 1.136, 9.564], [2.65, 5.409, 5.769], [6.499, 6.269, 8.738], [2.171, 8.629, 18.73], [4.184, 0.282, 6.191], [2.167, 3.931, 6.31], [1.098, 5.573, 10.047], [8.343, 9.506, 8.208], [10.048, 2.59, 7.643], [7.683, 6.823, 9.728], [3.11, 8.647, 13.191], [9.527, 10.202, 9.105], [8.069, 5.797, 10.911], [0.786, 3.398, 5.607], [3.8, 4.996, 11.651], [1.872, 1.072, 11.284], [9.918, 9.398, 10.43], [3.73, 8.24, 10.52], [0.896, 5.361, 11.693], [2.064, 4.099, 7.945], [3.327, 9.574, 9.726], [4.342, 6.444, 12.195], [1.741, 9.798, 5.971], [8.608, 4.306, 11.088], [8.673, 8.107, 7.413], [3.147, 9.31, 8.169], [8.112, 10.126, 12.062], [7.436, 7.878, 13.316], [7.119, 8.811, 12.042], [3.262, 2.797, 5.906], [2.335, 5.307, 9.015], [7.19, 8.112, 10.575], [5.556, 2.461, 10.4], [5.988, 2.819, 11.928], [0.214, 1.126, 11.634], [0.245, 10.005, 6.505], [3.995, 2.735, 23.502], [5.174, 2.656, 19.935], [10.436, 8.577, 17.867], [1.553, 2.735, 23.563], [6.337, 2.691, 18.237], [2.703, 4.484, 23.137], [9.203, 7.984, 21.549], [8.923, 1.043, 19.375], [0.114, 6.233, 22.039], [9.244, 9.739, 23.499], [2.935, 6.144, 19.038], [10.132, 6.354, 19.681], [7.926, 4.898, 18.119], [10.494, 9.788, 19.95], [0.952, 4.528, 17.794], [9.243, 2.738, 23.501], [6.802, 2.736, 23.556], [2.702, 0.984, 23.136], [6.483, 0.986, 21.738], [5.434, 6.37, 19.892], [7.949, 4.486, 23.13], [1.121, 2.519, 18.182], [1.553, 9.732, 23.562], [0.116, 2.736, 22.033], [9.205, 0.992, 21.545], [8.195, 4.244, 16.179], [3.846, 1.142, 19.46], [0.975, 2.842, 14.163], [4.25, 0.831, 14.886], [10.382, 2.621, 19.832], [2.702, 7.983, 23.139], [7.832, 9.787, 19.656], [0.756, 4.239, 15.675], [5.364, 6.236, 22.029], [6.478, 4.486, 21.739], [7.949, 7.985, 23.131], [2.099, 2.642, 16.378], [6.429, 9.698, 18.13], [3.955, 0.986, 21.551], [5.12, 7.962, 17.781], [6.802, 6.237, 23.554], [3.996, 9.738, 23.508], [6.273, 6.159, 18.01], [3.954, 7.99, 21.552], [9.147, 8.122, 19.401], [7.952, 0.986, 23.128], [1.231, 0.985, 21.747], [0.118, 9.734, 22.032], [9.435, 4.542, 14.667], [3.908, 7.818, 19.412], [9.77, 3.126, 16.799], [5.365, 2.736, 22.03], [2.752, 2.859, 19.269], [6.815, 9.572, 15.956], [7.068, 6.08, 15.972], [1.229, 4.487, 21.751], [1.555, 6.234, 23.569], [3.998, 6.236, 23.505], [4.967, 9.737, 19.799], [6.803, 9.737, 23.557], [9.493, 8.402, 15.348], [1.241, 6.236, 15.713], [9.2, 4.492, 21.546], [3.951, 4.49, 21.549], [9.244, 6.235, 23.51], [7.663, 7.805, 18.088], [1.231, 7.98, 21.75], [7.66, 7.883, 15.264], [5.364, 9.737, 22.033], [2.313, 1.377, 14.807], [7.666, 0.868, 17.689], [6.48, 7.987, 21.74], [5.258, 4.433, 17.98], [9.197, 4.333, 19.543], [7.836, 2.695, 19.538], [4.377, 0.16, 13.05], [6.477, 1.152, 15.068], [9.685, 0.036, 15.79], [10.386, 0.609, 17.857], [3.876, 4.466, 19.5], [5.156, 0.988, 17.904], [6.702, 2.965, 16.154], [8.606, 1.367, 14.537], [9.633, 2.79, 13.507], [5.895, 1.575, 12.932], [1.198, 6.602, 17.948], [5.464, 9.08, 12.28], [0.64, 6.651, 12.559], [1.245, 10.345, 15.351], [1.044, 7.998, 14.119]]}, "structure_after_r2SCAN": {"cell_angstrom": [10.5, 10.5, 29.0], "elements": "O O O O O Si Si O O O O O O O Si O O Si O O O Si Si Si Si O O Si O O O Si O Si O O O O O O O Si O O O Si O Si O O Si Si O O Si O Si O O Si Si O O O Si O Si O O Si O Si O O O O Hf Hf O Hf Hf O O O O O O O O Hf O O Hf Hf O Hf O Hf Hf O O O Hf O Hf Hf O Hf O Hf O O O O Hf O Hf Hf O Hf O Hf O Hf O O O O O O O O O O O O O O O Hf Hf Hf O O O Mg O Mg Lu Lu O Mg O O O Mg O Lu O O O Lu", "tags": "000100001100000111100001011101001111100100100110101111101101001110011110211212212211111222212122211111211222112122121222111211122212112221212112111111111111111111", "positions_angstrom": [[8.595, 2.858, 5.431], [7.49, 2.323, 7.741], [4.572, 2.184, 8.025], [4.901, 3.933, 12.251], [8.938, 7.068, 8.682], [7.246, 3.088, 6.332], [4.482, 1.883, 6.436], [7.182, 4.684, 6.614], [7.601, 3.488, 11.926], [4.58, 0.207, 9.849], [0.291, 10.341, 8.095], [3.583, 8.041, 5.979], [9.866, 8.601, 6.389], [5.073, 6.066, 6.543], [10.054, 2.414, 6.033], [10.162, 4.293, 11.764], [3.619, 4.922, 10.004], [4.371, 1.81, 9.59], [2.761, 0.591, 18.371], [5.875, 2.416, 5.752], [7.478, 7.368, 6.581], [3.532, 6.531, 6.583], [8.811, 2.454, 8.663], [4.282, 8.006, 12.038], [6.568, 6.095, 7.118], [8.777, 3.758, 9.574], [2.106, 10.14, 10.468], [1.587, 9.886, 18.282], [2.935, 6.519, 8.104], [2.86, 2.094, 10.256], [10.207, 0.818, 5.695], [3.209, 9.513, 6.566], [2.34, 4.793, 12.212], [9.922, 10.215, 11.877], [10.657, 9.571, 13.088], [2.917, 0.988, 12.612], [8.957, 1.142, 9.572], [2.65, 5.409, 5.769], [6.499, 6.269, 8.738], [2.784, 8.69, 18.475], [4.184, 0.282, 6.191], [2.167, 3.931, 6.31], [1.106, 5.625, 10.015], [8.343, 9.506, 8.208], [10.048, 2.59, 7.643], [7.698, 6.824, 9.714], [3.293, 8.603, 13.126], [9.527, 10.202, 9.105], [8.14, 5.837, 10.899], [0.786, 3.398, 5.607], [3.851, 5.0, 11.619], [2.016, 1.048, 11.274], [9.995, 9.444, 10.432], [3.895, 8.244, 10.475], [0.926, 5.443, 11.657], [2.064, 4.099, 7.945], [3.415, 9.571, 9.713], [4.52, 6.413, 12.113], [1.741, 9.798, 5.971], [8.674, 4.343, 11.056], [8.673, 8.107, 7.413], [3.147, 9.31, 8.169], [8.236, 10.156, 12.061], [7.712, 7.851, 13.208], [7.298, 8.808, 11.993], [3.262, 2.797, 5.906], [2.335, 5.307, 9.015], [7.272, 8.159, 10.51], [5.642, 2.493, 10.327], [6.068, 2.859, 11.852], [0.363, 1.19, 11.631], [0.245, 10.005, 6.505], [4.651, 2.826, 23.264], [5.823, 2.716, 19.704], [11.031, 8.692, 17.61], [2.209, 2.825, 23.325], [6.976, 2.788, 18.023], [3.358, 4.574, 22.899], [9.859, 8.074, 21.31], [9.572, 1.122, 19.166], [0.77, 6.324, 21.8], [9.899, 9.829, 23.261], [3.577, 6.222, 18.792], [10.763, 6.446, 19.422], [8.504, 4.97, 17.903], [11.156, 9.863, 19.708], [1.602, 4.576, 17.605], [9.899, 2.829, 23.263], [7.457, 2.826, 23.318], [3.358, 1.074, 22.898], [7.138, 1.077, 21.5], [6.064, 6.476, 19.678], [8.604, 4.576, 22.892], [1.772, 2.588, 18.01], [2.209, 9.823, 23.323], [0.772, 2.826, 21.794], [9.861, 1.082, 21.307], [8.719, 4.324, 15.934], [4.501, 1.21, 19.225], [1.421, 2.773, 14.038], [4.634, 0.751, 14.79], [11.016, 2.71, 19.626], [3.358, 8.073, 22.9], [8.472, 9.859, 19.452], [1.272, 4.241, 15.495], [6.02, 6.327, 21.79], [7.134, 4.577, 21.501], [8.605, 8.075, 22.892], [2.658, 2.686, 16.183], [7.053, 9.767, 17.94], [4.611, 1.077, 21.313], [5.74, 8.037, 17.553], [7.458, 6.327, 23.316], [4.651, 9.829, 23.27], [6.856, 6.216, 17.811], [4.61, 8.08, 21.314], [9.776, 8.213, 19.154], [8.608, 1.077, 22.89], [1.886, 1.075, 21.509], [0.774, 9.824, 21.794], [9.97, 4.556, 14.453], [4.518, 7.905, 19.175], [10.304, 3.254, 16.643], [6.02, 2.826, 21.792], [3.39, 2.909, 19.098], [7.334, 9.679, 15.759], [7.525, 6.09, 15.773], [1.884, 4.577, 21.513], [2.211, 6.324, 23.331], [4.654, 6.327, 23.267], [5.607, 9.818, 19.564], [7.459, 9.827, 23.318], [9.876, 8.367, 15.239], [1.674, 6.278, 15.523], [9.856, 4.582, 21.308], [4.607, 4.58, 21.31], [9.899, 6.326, 23.272], [8.277, 7.883, 17.838], [1.886, 8.07, 21.512], [8.049, 7.918, 15.135], [6.02, 9.827, 21.795], [2.708, 1.3, 14.722], [8.359, 0.881, 17.448], [7.136, 8.077, 21.502], [5.851, 4.496, 17.784], [9.839, 4.413, 19.285], [8.481, 2.762, 19.305], [4.672, 0.146, 12.94], [6.868, 1.207, 14.888], [10.016, 0.059, 15.695], [11.027, 0.73, 17.66], [4.48, 4.534, 19.282], [5.822, 1.076, 17.659], [7.245, 3.019, 15.937], [9.022, 1.389, 14.348], [10.127, 2.722, 13.343], [6.101, 1.582, 12.811], [1.802, 6.661, 17.715], [5.651, 9.03, 12.266], [0.647, 6.754, 12.469], [1.612, 10.304, 15.295], [1.294, 8.028, 14.039]]}, "run_times": ["melt and quench of 2 cells with the learned potential PET-MAD, 64 runs (162 atoms): 2,270 to 4,951 s each on 4 vCPUs (AMD EPYC, Intel Xeon).", "r²SCAN relaxation, 128 runs (162 atoms): 87 to 965 s each on 16 vCPUs (AMD EPYC, Intel Xeon).", "HSE06 single point, 4 runs (162 atoms): 624 to 1,263 s each on 16 vCPUs (AMD EPYC, Intel Xeon)."]}